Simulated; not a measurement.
{"formula": "EuS", "space_group": "Fm-3m", "property": "the optical frequencies, with the atoms that move in each", "method": {"name": "lattice dynamics at Γ, starting from the crystal as relaxed in B3LYP", "program": "our DFT code", "run_in": "B3LYP", "as_run": ["Our DFT code calculated the vibrations at Γ by perturbation theory in B3LYP, for the relaxed crystal, in its magnetic order."], "in_general": "The harmonic frequencies at the zone centre of the primitive cell are calculated in the ground state's own method and magnetic order, for a metal or an insulator. They leave out the longitudinal shift, anharmonicity and the rest of the zone, so they can't show that a crystal is stable. Against 15 or more crystals' measurements, r²SCAN's and HSE06's highest frequency was typically 2 or 3% off, more if soft. Our DFT code gives the force constants, or VASP the forces on displaced atoms, from which our own scripts take them. The scripts impose the crystal's symmetry and the acoustic sum rule, and find the modes."}, "values": {"lowest_optical_vibration_at_Γ_in_cm⁻¹": 158, "highest_vibration_at_Γ_without_the_longitudinal_shift_in_cm⁻¹": 158}, "structure": {"cell": {"a": 6.05}, "sites": [["Eu", "4a", 0, 0, 0], ["S", "4b", 0.5, 0.5, 0.5]], "relaxed_in": "B3LYP", "starting_structure": "a measured one from the Crystallography Open Database"}, "notes_on_the_results": {"notes": ["Our DFT code calculated the vibrations at Γ by perturbation theory in B3LYP, for the relaxed crystal, in its magnetic order.", "Optical vibrations at Γ in cm⁻¹: 158 (×3). Its kinetic energy is 83% S and 17% Eu.", "Each element's frequency in cm⁻¹, if one of its atoms moved in every primitive cell, all in step, with the other atoms held, as a root mean square over sites and directions: Eu 66 and S 143. The root mean square of all the frequencies at Γ, with the three acoustic ones as zero, is 111 cm⁻¹."]}, "run_times": {"this_calculation": ["Our DFT code, B3LYP DFPT Γ-point phonons with their ground state (2 atoms, 9×9×9 k-mesh, spin-polarised): 1.8 min on 32 vCPUs (Intel Xeon)."]}}